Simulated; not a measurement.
{"formula": "Sr3CaRu2O9", "space_group": "P2_1/c", "property": "magnetic ground state among collinear orders", "method": {"name": "r²SCAN", "program": "dft", "known_error": "On insulators without a U in our tests, it told rightly whether a magnet has a net moment or is an antiferromagnet in 124 of 135, missed measured ordered moments by 0.4 μB on average, and gave an order to 9 of 22 that really have none. Its competing phases and elements may have used one too. Put on one zero, their energies agreed within 0.13 meV per atom in nine of ten, but about one magnetic run in fifty ended in another state."}, "notes": ["The moments are spins alone, and a site's is that within a sphere whose radius is about 0.4 of its atom's shortest bond. That holds only a third to three quarters of a 4d or 5d ion's spin.", "A label such as Ru1 counts that element's sites, in the structure's order."], "caution": "Some of these results are doubtful; see the notes after them.", "values": {"magnetic_order": "antiferromagnetic", "kind_of_order_is_decided_in_this_method": true, "net_moment_μB_per_formula_unit": 0.0, "site_moments_μB": {"Ru1": [1.44, -1.44], "Ru2": [1.44, -1.44], "O1": [0.14, -0.14], "O2": [0.14, -0.14], "O3": [0.15, -0.15], "O7": [0.15, -0.15], "O8": [0.14, -0.14], "O9": [0.14, -0.14]}, "list_of_orders": [{"order": "the ground state's order (spins opposed in all of the Ru1–Ru2 pairs at 4.01 Å, none of the Ru2–Ru2 pairs at 5.68 Å, none of the Ru1–Ru1 pairs at 5.69 Å, 1/5 of the Ru2–Ru2 pairs at 5.72 Å and 1/3 of the Ru1–Ru1 pairs at 5.72 Å)", "energy_meV_per_magnetic_atom": -80}, {"order": "spins opposed in all of the Ru1–Ru2 pairs at 4.01 Å, none of the Ru2–Ru2 pairs at 5.68 Å, none of the Ru1–Ru1 pairs at 5.69 Å, none of the Ru2–Ru2 pairs at 5.72 Å and 1/3 of the Ru1–Ru1 pairs at 5.72 Å", "energy_meV_per_magnetic_atom": -73}, {"order": "spins opposed in all of the Ru1–Ru2 pairs at 4.01 Å, none of the Ru2–Ru2 pairs at 5.68 Å, none of the Ru1–Ru1 pairs at 5.69 Å, 1/5 of the Ru2–Ru2 pairs at 5.72 Å and none of the Ru1–Ru1 pairs at 5.72 Å", "energy_meV_per_magnetic_atom": -72}, {"order": "parallel spins", "energy_meV_per_magnetic_atom": 0}]}, "structure": {"cell": {"a": 14.018, "b": 5.702, "c": 9.85, "beta": 89.99}, "sites": [["Sr", "4e", 0.0834, 0.0298, 0.6669], ["Sr", "4e", 0.2517, 0.5323, 0.4943], ["Sr", "4e", 0.4124, 0.0297, 0.3326], ["Ca", "2a", 0, 0, 0], ["Ca", "2b", 0.5, 0, 0], ["Ru", "4e", 0.169, 0.5017, 0.8299], ["Ru", "4e", 0.3303, 0.0029, 0.6632], ["O", "4e", 0.0714, 0.1969, 0.3972], ["O", "4e", 0.094, 0.7332, 0.3744], ["O", "4e", 0.115, 0.0132, 0.1554], ["O", "4e", 0.2281, 0.5112, 0.0188], ["O", "4e", 0.25, 0.218, 0.7816], ["O", "4e", 0.2719, 0.719, 0.7591], ["O", "4e", 0.3833, 0.2331, 0.0765], ["O", "4e", 0.4053, 0.6992, 0.0547], ["O", "4e", 0.4276, 0.011, 0.797]], "relaxed_in": "r²SCAN", "starting_structure": "a measured one from the Crystallography Open Database"}, "ground_state": {"method": "r²SCAN", "program": "dft", "energy_above_hull_meV_per_atom": 0}, "notes_on_the_results": {"notes": ["By their coarse meshes of k-points, the list's energies can be several meV off.", "Spins are opposed in all of the Ru1–Ru2 pairs at 3.99 Å and in none of the Ru2–Ru2 pairs at 5.67 Å. The spins form alternating (100) layers, 2.3 to 4.8 Å apart. The pairs that O bridges at over 140° are Ru–O–Ru at 3.99 Å (158°), all opposed.", "This is the lowest state found from 55 collinear starts. The list's distances and energies, per Ru, are from rougher runs with fewer k-points, on the structure relaxed from parallel spins. With the two compared states relaxed and with the full k-points, this state lies 93 meV per Ru below parallel spins. The list leaves out further states, from −69 up.", "Without a U, the gap in r²SCAN of a compound with moments on an open d shell can be several times too narrow.", "The ground state leaves out spin–orbit coupling, which is strong on Ru, and can change or remove the moments, and with them the order and any gap."]}}